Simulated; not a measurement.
{"formula": "Sr7SnP6", "space_group": "Ibam", "property": "band gap", "method": {"name": "HSE06, without phonons or spin–orbit coupling, but for the values that name the coupling", "program": "dft", "known_error": "In our tests on 150 semiconductors to which it gave 1 to 4 eV, HSE06 missed the measured gap by 0.3 eV on average, and was up to about 1 eV too narrow in ionic ones."}, "notes": ["The change that spin–orbit coupling makes to the gap is from HSE06 made self-consistent with it.", "Coordinates of k are in the reciprocal axes of the conventional cell."], "values": {"band_gap_eV": 1.66, "gap_type": "indirect", "valence_top_at": "zone-boundary point k = (0.5, 0.5, 0)", "conduction_bottom_at": "Γ", "least_direct_gap_eV": 1.74, "least_direct_gap_at": "Γ", "band_gap_with_spin_orbit_eV": 1.66, "least_direct_gap_with_spin_orbit_eV": 1.73}, "structure": {"cell": {"a": 7.906, "b": 14.343, "c": 15.444}, "sites": [["Sr", "4a", 0, 0, 0.25], ["Sr", "8j", 0.2165, 0.0486, 0], ["Sr", "16k", 0.1222, 0.2848, 0.1301], ["Sn", "4b", 0.5, 0, 0.25], ["P", "8j", 0.1104, 0.8442, 0], ["P", "16k", 0.2008, 0.3868, 0.3191]], "relaxed_in": "r²SCAN+rVV10", "starting_structure": "a calculated one from the Alexandria database"}, "ground_state": {"method": "r²SCAN+rVV10", "program": "dft", "energy_above_hull_meV_per_atom": 89, "band_gap_eV": 1.32, "band_gap_with_spin_orbit_eV": 1.32, "magnetic_order": "none"}, "run_times": {"this_property": ["HSE06 single point with band energies (28 atoms, 16 k-points, bands at 4 k-points): 34 s on 32 vCPUs (AMD EPYC).", "HSE06 single point (28 atoms, 16 k-points): 22 s on 32 vCPUs (AMD EPYC).", "HSE06+SOC single point (28 atoms, 16 k-points): 1.9 min on 32 vCPUs (AMD EPYC).", "Together these used 91 vCPU-minutes."]}}